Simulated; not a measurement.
{"formula": "Zr4CoNiBi2", "space_group": "Pm", "property": "altermagnetism and spin splitting", "method": {"name": "r²SCAN", "program": "dft", "known_error": "Its classing of a given order agreed with a second analysis for all 137 antiferromagnets in our tests, so it is as sure as the calculated order and structure."}, "notes": ["The values leave out spin–orbit coupling.", "The remaining notes are on the crystal's structure and ground state.", "r²SCAN puts the magnetic metals Cr, Fe and Co too low in energy beside many of their compounds, so one that has been made can seem unstable, most of all where that element is among its competing phases.", "r²SCAN can give a metal moments that are too large, or that the real one lacks, and can choose the wrong order."], "structure": {"cell": {"a": 5.795, "b": 3.827, "c": 7.89, "beta": 107.28}, "sites": [["Zr", "1a", 0, 0, 0], ["Zr", "1a", 0.3977, 0, 0.4569], ["Zr", "1b", 0.076, 0.5, 0.6509], ["Zr", "1b", 0.4723, 0.5, 0.1017], ["Co", "1a", 0.3394, 0, 0.8509], ["Ni", "1b", 0.1262, 0.5, 0.259], ["Bi", "1a", 0.8466, 0, 0.3424], ["Bi", "1b", 0.6257, 0.5, 0.7626]], "relaxed_in": "r²SCAN", "starting_structure": "a calculated one from the Open Quantum Materials Database"}, "values": {"is_altermagnet": false, "largest_spin_moment_within_a_sphere_μB": 1.25}, "ground_state": {"method": "r²SCAN", "program": "dft", "energy_above_hull_meV_per_atom": 85, "magnetic_order": "antiferromagnetic"}, "notes_on_the_results": {"notes": ["In the calculated order, spins are opposed in all of the Co–Co pairs at 3.83 Å. The real crystal's pattern can be another.", "It isn't an altermagnet, since a translation takes one spin's atoms to the other's, which makes the two spins' bands the same at every k-point. None of the orders that were searched is one."]}}